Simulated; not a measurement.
{"formula": "TiS", "space_group": "P-6m2", "property": "vacancy", "of": {"defect": "Ti vacancy", "charge": 0}, "method": {"name": "r²SCAN supercell, relaxed in a fixed cell", "program": "dft", "known_error": "In 25 pure metals the vacancy's energy was 0.3 eV from the measured one on average and up to 1.1 eV off; no alloy or metallic compound was checked, and of magnetic compounds only two oxides, whose O vacancies were 0.3 and 0.9 eV too high."}, "notes": ["It is in a supercell of 54 atoms that repeats every 9.6 Å.", "In the compound the chemical potential of Ti is at most its element's, and wherever it is lower, the vacancy costs less by as much."], "values": {"formation_energy_with_its_atom_put_in_its_element_eV": 2.94, "the_same_with_no_atom_moved_eV": 3.09, "element_as": "ω-Ti (space group P6/mmm, lower in r²SCAN than its usual form)", "change_of_net_moment_muB": 0.0}, "structure": {"cell": {"a": 3.266, "c": 3.212}, "sites": [["Ti", "1a", 0, 0, 0], ["S", "1d", "1/3", "2/3", 0.5]], "relaxed_in": "r²SCAN", "starting_structure": "a calculated one from the Materials Project"}, "ground_state": {"method": "r²SCAN", "program": "dft", "energy_above_hull_meV_per_atom": 0, "magnetic_order": "none"}, "notes_on_the_results": {"notes": ["Relaxing moves the nearest atoms: 6 S by 0.03 Å outwards on average.", "A learned potential (PET-OMat) gave DFT its first guess, and found no other low minimum by pushing the atoms around this vacancy."]}, "run_times": {"this_property": ["The learned potential PET-OMat, relaxations of a supercell with a vacancy (53 atoms, 1 defect position): 28 s on 16 vCPUs (AMD EPYC).", "r²SCAN relaxation in a fixed cell, 2 runs (3×3×3 k-mesh, 4 steps): 53 s (54 atoms) and 2.2 min (53 atoms) on 16 vCPUs (AMD EPYC).", "r²SCAN single point, 3 runs (53 atoms): from 56 s (3×3×3 k-mesh, spin-polarised) to 1.7 min (6×6×6 k-mesh) on 16 vCPUs, summing to 3.6 min.", "r²SCAN single point, 3 runs: from 1 s (2 atoms, 9×9×9 k-mesh) to 45 s (53 atoms, 3×3×3 k-mesh) on 4 vCPUs (AMD EPYC), summing to 49 s.", "Together these used 2.0 vCPU-hours.", "Its runs, timed or not, include those on the perfect crystal, but not any shared ones behind its element's energy."]}}